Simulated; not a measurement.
{"formula": "Y6FeBi2", "space_group": "P-62m", "property": "electric field gradients and quadrupole couplings", "method": {"name": "r²SCAN+rVV10", "program": "dft", "known_error": "In our tests on 74 crystals, none a known magnet or with a U, 83 quadrupole couplings lay typically 10% from the measured ones, but small ones can be far off, and in four salts with nearly degenerate d orbitals Fe's Mössbauer splittings were mostly 1.6 to 3 times too large."}, "notes": ["The gradients are for atoms at rest. Vzz is the tensor's principal value of largest size. A coupling is the size of eQVzz/h, for the isotope's tabulated quadrupole moment Q (Stone, IAEA, INDC(NDS)-0833, 2021, and for Bi arXiv:2503.19488). A site's number counts its element's sites in the structure's order. The gradients are calculated with harder PAW data than usual, which can change the gradients at elements other than Bi by about a tenth.", "Spin–orbit coupling is left out, which can move the gradients at and beside Bi. In our tests it moved some heavy elements' by next to nothing, and Bi's in Bi₂Se₃ by over half.", "The remaining notes are on the crystal's structure and ground state.", "r²SCAN puts the magnetic metals Cr, Fe and Co too low in energy beside many of their compounds, so one that has been made can seem unstable, most of all where that element is among its competing phases.", "r²SCAN+rVV10 can give a metal moments that are too large, or that the real one lacks, and can choose the wrong order."], "caution": "Some of these results are doubtful; see the notes after them.", "values": {"sites": {"Y1": {"Vzz_1e21_V_per_m2": -3.64, "asymmetry": 0.06}, "Y2": {"Vzz_1e21_V_per_m2": 2.75, "asymmetry": 0.26}, "Fe": {"Vzz_1e21_V_per_m2": 3.25, "asymmetry": 0.57}, "Bi": {"Vzz_1e21_V_per_m2": -4.99, "asymmetry": 0.22, "Vzz_axis": "along c", "isotope": "209Bi", "quadrupole_coupling_size_MHz": 50.9, "highest_NQR_line_MHz": 8.44}}}, "structure": {"cell": {"a": 8.318, "c": 4.22}, "sites": [["Y", "3f", 0.4011, 0, 0], ["Y", "3g", 0.7647, 0, 0.5], ["Fe", "1a", 0, 0, 0], ["Bi", "2d", "1/3", "2/3", 0.5]], "relaxed_in": "r²SCAN+rVV10", "starting_structure": "a calculated one from the Materials Project"}, "ground_state": {"method": "r²SCAN+rVV10", "program": "dft", "energy_above_hull_meV_per_atom": 15, "magnetic_order": "ferrimagnetic"}, "notes_on_the_results": {"notes": ["At Y1, Y2 and Fe, a coarser mesh of k-points may change the gradient by up to a quarter, or by 0.04 × 10²¹ V/m² where it is small.", "The gradients are those of the magnetic state, whose order, uneven filling of the orbitals or slight distortion can give a site a gradient or an asymmetry that the structure's symmetry forbids. Where it makes a site's atoms differ, the largest is given. Vzz runs from −4.99 to −4.40 at Bi, from −3.64 to +2.40 at Y1 and from +2.54 to +2.75 at Y2. An NQR line leaves out the hyperfine field of that order, which would split it.", "The remaining notes are on the crystal's structure and ground state.", "A distortion to a lower symmetry shifts atoms by up to 0.06 Å, which is averaged out in the structure that is given."]}, "run_times": {"this_property": ["r²SCAN+rVV10 single point with electric field gradients, with its SCF unconverged (36 atoms, 100 k-points, spin-polarised, 800 eV cutoff): 66 min on 32 vCPUs (AMD EPYC).", "r²SCAN+rVV10 single point with electric field gradients, with its SCF unconverged, 2 runs (36 atoms, 56 k-points, spin-polarised, 800 eV cutoff): 88 min to 2.8 h each on 16 vCPUs (AMD EPYC).", "r²SCAN+rVV10 single point with electric field gradients, 2 runs (36 atoms, spin-polarised, 800 eV cutoff): 32 min (100 k-points) and 82 min (56 k-points) on 32 vCPUs.", "r²SCAN+rVV10 single point (36 atoms, 144 k-points, spin-polarised): 38 min on 16 vCPUs (AMD EPYC).", "Together these used 174 vCPU-hours."]}}